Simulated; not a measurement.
{"fragment": "SiCl", "formula": "SiCl", "face": "δ-Ni₂Si(100)", "about": "Part of a network of reactions for the thermal atomic layer deposition of Ni2Si on itself. The slab was cut from the crystal at rev-vdW-DF2's lattice (a = 5.016, b = 3.715, c = 7.040 Å), and is 6.9 Å thick, with its lowest 44% of atoms held and Ni outermost. In rev-vdW-DF2 it had the lowest surface energy, by only 1 to 3%, of 57 endings of 9 low-index faces that aren't polar, each in its smallest cell, at chemical potentials midway between those of the film's equilibria with its two neighbouring solids. In rev-vdW-DF2's tests of this slab with Cl, CO and an adatom, a finer k-mesh than the energies' moved an energy of adsorption by up to 0.007 eV (0.5%), a wider cell (where the site was the same) by 0.009 eV (0.7%), and more held layers by 0.07 eV (5.0%), where the percentages are of those energies' mean size. The film is taken to be this form of the crystal, though it may grow in another, or be amorphous.", "method": "Plane-wave PAW DFT. rev-vdW-DF2 made the structures and vibrations, from starts that learned potentials proposed, and r²SCAN+rVV10, optB88-vdW and RPBE are single points on those structures. optB88-vdW is close kin to rev-vdW-DF2, so their agreement shows little, and RPBE has no dispersion, so it binds large fragments too weakly. A star marks what is adsorbed. Each fragment is alone in its cell on a clean face, where a film that grows is crowded and rough. Energies are electronic, with no zero-point energy unless they say so. The slab is Ni48Si24, with its lowest 32 atoms held, in a cell of 1.05 nm² by 22.5 Å, with a dipole correction. Its k-mesh is 2×2 shifted for structures and 3×3 for energies, which are extrapolated from a Gaussian smearing of 0.2 eV. Each energy had a search for lower electronic states. rev-vdW-DF2's also tested for a magnet, and the other methods have spin only where it found one. Free molecules and solids were relaxed in rev-vdW-DF2 too, in cells and meshes of their own, and each method has one cutoff for them and the slab. Atoms count as bonded within 1.22 times the sum of their covalent radii plus 0.1 Å, and hollows of different stacking aren't told apart. Wavenumbers are with the slab held still, so by the reduced mass the stretch of a bond to one of its atoms is too low, by up to about half where that atom is much the lighter.", "search": "The learned potential PET-MAD relaxed 40 starts, which were made by docking it at random sites. It then tried 16 changes to the lowest. Another learned potential relaxed 48 more starts. DFT relaxed 5 of the proposed structures.", "known_errors": ["Against 9 binding energies of H, O and small molecules on Ru, Rh and Ir, derived from measurements, the mean absolute error was 0.33 eV (29% of the mean size) in rev-vdW-DF2, 0.49 (43%) in r²SCAN+rVV10, 0.33 (29%) in optB88-vdW and 0.29 (25%) in RPBE. In rev-vdW-DF2, all of them were too strong. RPBE's error is mostly that of NH₃ and two alkanes, which it binds too weakly or not at all. In rev-vdW-DF2, 7 differences between them of over 0.2 eV (0.61 on average) were 25% off, and 100% had the right sign. So rev-vdW-DF2 missed our pass mark (0.2 eV and 25%, with differences under 50% off and 85% right in sign). Trends between faces are barely tested. No measured case had a halogen, a precursor or a large ligand, or was on Mo or a compound.", "A random 75 early fragments were searched again, about three times as hard and from another seed. In rev-vdW-DF2 that found a state over 0.1 eV lower (3% of a mean formation energy) in 6 of them, by at most 0.8 eV. The larger ones among them had had about 50 to 65 starts on PET-MAD, where later ones have 112."], "first_starts_that_became_something_else_on_PET-MAD": {"Cl* + Si*": 8}, "formation_energy_eV": {"reaction": "SiH4(g) + HCl(g) → SiCl* + 2.5 H2(g)", "rev-vdW-DF2": -1.74, "r²SCAN+rVV10": -1.72, "optB88-vdW": -1.66, "RPBE": -1.42, "range": "0.32 eV, 20% of their mean size (0.08 eV without RPBE)", "signs": "agree"}, "in_rev-vdW-DF2": {"bonded": "Si to 4 Ni and 1 Si", "bonds_to_the_slab_Å": {"Si1–Ni(s)": [2.35, 2.35, 2.46, 2.46], "Si1–Si(s)": [2.44]}, "own_bonds_Å": {"Si1–Cl2": 2.08}, "bader_charge_e": 0.1, "bader_charges_e": {"Si1": 0.81, "Cl2": -0.71}, "work_function_eV": {"clean": 4.95, "with_it": 5.28}, "d_band_centre_of_the_bonded_atoms_when_clean_eV": -1.48, "largest_move_of_a_slab_atom_Å": 0.75, "wavenumbers_cm-1": "47 57 150 197 212 537", "poses_and_their_eV_above_it_on_the_structures_mesh": [["Si to 4 Ni and 1 Si", 0.0], ["Si to 3 Ni and 1 Si", 0.05], ["Si to 4 Ni and 3 Si", 0.05], ["Si to 4 Ni and 1 Si; Cl to 1 Ni", 0.26]], "structure_Å": "Si1 0.00 0.00 1.06; Cl2 0.49 0.52 3.02; Si(s) -0.12 -0.13 -1.38; Ni(s) -0.46 1.92 -0.41; Ni(s) 1.94 -0.36 -0.41; Ni(s) 0.22 -2.11 0.04; Ni(s) -2.12 0.11 0.04"}, "run_times": ["a search for a fragment's poses with the learned potential PET-MAD (74 atoms): 300 s on 16 vCPUs (AMD EPYC).", "relaxations with a learned potential, and not DFT (74 atoms): 7 s on one shared H100.", "rev-vdW-DF2 relaxation of a slab, 6 runs (72 to 74 atoms): 23 to 118 s each on 16 vCPUs (AMD EPYC).", "rev-vdW-DF2 single point on a slab, with a search for lower electronic states, 4 runs (72 to 74 atoms): 21 to 207 s each on 16 vCPUs (AMD EPYC).", "r²SCAN+rVV10 single point on a slab, with a search for lower electronic states, 2 runs (72 to 74 atoms): 89 to 383 s each on 16 vCPUs (AMD EPYC, Intel Xeon).", "optB88-vdW single point on a slab, with a search for lower electronic states, 2 runs (72 to 74 atoms): 32 to 38 s each on 16 vCPUs (AMD EPYC).", "RPBE single point on a slab, with a search for lower electronic states, 2 runs (72 to 74 atoms): 26 to 28 s each on 16 vCPUs (AMD EPYC).", "rev-vdW-DF2 force constants of an adsorbate by finite differences in the DFT code (74 atoms): 153 s on 16 vCPUs (AMD EPYC)."]}